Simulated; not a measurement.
{"title": "Diffusion of Pt through V₂AlC, by Al vacancies", "series": ["Guests in V₂AlC, on the Al site", "Pt in conducting carbides, on a metal's site"], "method": "Plane-wave PAW DFT in our DFT code, in a neutral periodic cell of the ideal crystal, of fixed size, at 0 K, with no zero-point energy or spin–orbit coupling. The learned potential PET-OMat-S 1.0 proposed starting structures, and gives none of the values. r²SCAN relaxed them with quicker settings: a 2×2×2 k-mesh, a smearing of 0.2 eV, coarser grids, larger cores for a host's late metals, and plane waves that fade out around 390 eV. r²SCAN's energies are single points at those structures, on a 6×6×5 mesh (interpolated from a coarser one) with that cutoff at 570 eV and a search for lower electronic and magnetic states, and are extrapolated from a smearing of 0.1 eV to none. PBEsol, RPBE and optB86b-vdW gave single points on the coarse mesh, with spin only where r²SCAN has moments and with those structures stretched to each one's own lattice, and take r²SCAN's correction for the mesh. As a second code, VASP repeated r²SCAN's single points on the coarse mesh, at 600 eV and with its own PAW datasets, and takes the same correction. It's left out where its run seems to have lost the guest's moment, or didn't converge.", "search": "The potential found 9 forms and tried 38 paths between them. r²SCAN then made 9 relaxations, screened the saddles that could matter by single points, and made 3 climbing-image elastic bands, from bent starts. No saddle's vibrations were calculated. The search allows one vacancy, within 5.7 Å of the guest, and at most one host atom on a wrong site, so it leaves out clusters of vacancies. This is diffusion through the perfect lattice, while in a real film grain boundaries are often much faster.", "definitions": "The migration barrier is the highest saddle of the lowest path found on which the guest can travel without end, over the defect's lowest form. The pair has to travel as a whole, so the vacancy must also get round the guest, or leave it and come back. A binding energy is positive where the two attract. The activation energies are the highest saddle over the lone guest on its site, with and without the cost of making the vacancy, and hold at low temperature while few guests are paired. But where a vacancy costs less than the binding energy, most guests on these sites are paired in equilibrium, so the one with equilibrium vacancies counts from the pair, and equals the migration barrier. Clusters aren't allowed for. A guest that prefers another sort of site has to pay that difference too. A removed host atom joins its own pure element (body-centred cubic V; face-centred cubic Al; diamond), so energies for different sites aren't for one equilibrium. A relaxation volume is by how much the defect would swell the crystal at a fixed shape (which the bulk modulus also assumes), and directions are on the conventional cell's three axes.", "known_errors": "Against measurements, the main method's activation energies with equilibrium vacancies, taken at a pure element's chemical potential or midway between the two and not at these records' narrower limits, were 51% off on average (2.25 eV, and at worst 101% too high, for Mo in MoSi₂) for 10 cases in TiC, ZrC, NbC, NiAl, MoSi₂, TiSi₂, CoSi₂ and TiN, and 9 were too high. That misses our mark for the values. The other functionals erred alike. The cell's size and the search's limits explain a part. The rest, which wasn't tested, is probably that real samples are off stoichiometry, and diffuse by clusters of defects or along boundaries. So diffusion in a real film may be many decades faster. The barrier wasn't checked apart from the other terms. In tests, a final mesh 1.6 times as dense moved 9 barriers by 0.01 eV on average (0.4% of their size, and 0.03 eV at most), and 21 vacancies' formation energies by 0.03 eV on average (1.4% of their size, and 0.13 eV at most). Cells of twice the size moved 14 barriers by 0.09 eV on average (3.0% of their size, and 0.39 eV at most), and 12 vacancies' formation energies by 0.07 eV on average (2.3% of their size, and 0.29 eV at most). VASP in our DFT code's place moved 7 barriers by 0.01 eV on average (0.3% of their size, and 0.02 eV at most), and 4 vacancies' formation energies by 0.01 eV on average (0.3% of their size, and 0.02 eV at most). The search can miss a lower path or form. Of 53 routes that a test searched again, twice as hard and with other potentials, 4 ended with a saddle or a resting form over 0.1 eV lower, and 2 with one that much higher, by up to 23% of the barrier. Binding energies are less sure in proportion. The denser mesh moved 7 of them by 0.03 eV on average (9% of their size, and 0.06 eV at most), and the larger cells moved 10 by 0.04 eV (10%, and 0.14 eV at most).", "host": {"name": "V₂AlC", "structure": "layered MAX phase", "space_group": "P6_3/mmc (194)", "r²SCAN lattice constants, Å": [2.886, 2.886, 13.119], "r²SCAN bulk modulus, GPa": 185, "supercell": "128 sites, at least 11.54 Å from their images", "formation energy, eV per atom": {"r²SCAN": -0.62, "PBEsol": -0.58, "RPBE": -0.56, "optB86b-vdW": -0.57, "r²SCAN in VASP": -0.62}}, "values": {"migration barrier, eV": {"r²SCAN": 1.0, "PBEsol": 1.01, "RPBE": 0.89, "optB86b-vdW": 0.92, "r²SCAN in VASP": 0.99}, "vacancy's formation energy, eV": {"against pure Al": {"r²SCAN": 2.98, "PBEsol": 2.94, "RPBE": 2.66, "optB86b-vdW": 2.86, "r²SCAN in VASP": 2.98}}, "activation energy with equilibrium vacancies, eV": {"against pure Al": {"r²SCAN": 3.98, "PBEsol": 3.97, "RPBE": 3.57, "optB86b-vdW": 3.8, "r²SCAN in VASP": 3.97}}, "binding energy of the lowest pair, eV": {"r²SCAN": 0.0, "PBEsol": -0.02, "RPBE": -0.02, "optB86b-vdW": -0.01, "r²SCAN in VASP": 0.0}, "activation energy at a fixed concentration of vacancies, eV": {"r²SCAN": 0.99, "PBEsol": 1.02, "RPBE": 0.91, "optB86b-vdW": 0.93, "r²SCAN in VASP": 0.98}, "r²SCAN binding energy of a pair 5.0 Å apart, eV": -0.07, "the path's highest hop that moves the guest": {"in which": "the guest moves 3.0 Å", "its top over the lowest pair, eV": {"r²SCAN": 1.0, "PBEsol": 1.01, "RPBE": 0.89, "optB86b-vdW": 0.92, "r²SCAN in VASP": 0.99}}, "directions": "That barrier is for travel within the (0 0 1) plane or any equivalent. No way in all three dimensions was established. A vacancy that goes further than 5.7 Å from the guest wasn't tried, and might open more directions at that barrier.", "agreement": "r²SCAN, PBEsol, RPBE and optB86b-vdW put the migration barrier from 0.89 to 1.01 eV, a spread of 12% of r²SCAN's value."}, "rates": {"about": "Each is log₁₀ of a rate in s⁻¹, as ν exp(−E/kT) with that functional's energy. ν is 1.6 THz, the frequency in a sine-shaped well of the limiting hop's r²SCAN height, length and mass. That leaves out the entropy and the number of equivalent hops, which can add two or more decades, and an error of 0.1 eV is 0.75 decades at 400 °C.", "one pair's passages over the highest saddle": {"100 °C": {"r²SCAN": -1.2, "PBEsol": -1.4, "RPBE": 0.1, "optB86b-vdW": -0.2}, "400 °C": {"r²SCAN": 4.8, "PBEsol": 4.7, "RPBE": 5.5, "optB86b-vdW": 5.3}, "800 °C": {"r²SCAN": 7.5, "PBEsol": 7.5, "RPBE": 8.0, "optB86b-vdW": 7.9}}}, "the lowest form, in r²SCAN": {"form": "The guest is on a site of Al, 0.07 Å from its centre. Empty site: Al (2.9 Å from the guest).", "guest's nearest atoms' distances, Å": {"V": [2.72, 2.72, 2.76, 2.76, 2.78, 2.78], "Al": [2.73, 2.74, 2.76, 2.77, 2.81]}, "guest's moment, μB": 0.0, "relaxation volume, Å³": 0.9, "atoms around the guest (x y z from it, Å)": "V -1.40 0.78 -2.20; V -1.40 0.78 2.20; Al 1.51 -2.27 0.00; Al -1.34 2.39 0.00; Al 1.48 2.32 0.00; V 1.50 0.76 -2.19; V 1.50 0.76 2.19; Al -2.77 -0.06 0.00; V 0.05 -1.70 2.20; V 0.05 -1.70 -2.20; Al -1.34 -2.47 0.00"}, "the highest saddle, in r²SCAN": {"on a hop in which": "the guest moves 3.0 Å", "guest's nearest atoms' distances, Å": {"Al": [2.42, 2.63], "V": [2.48, 2.48, 2.94, 2.94, 2.94, 2.95]}, "guest's moment, μB": 0.0, "relaxation volume, Å³": 1.7, "atoms around the guest (x y z from it, Å)": "Al 0.00 -2.42 0.00; V 0.00 1.10 2.22; V 0.00 1.10 -2.23; Al 0.00 2.63 0.00; V 1.42 -1.41 2.15; V 1.42 -1.41 -2.16; V -1.42 -1.41 2.15; V -1.42 -1.41 -2.16; C 0.00 -0.58 3.30; C 0.00 -0.58 -3.31"}, "path": {"about": "Energies here are r²SCAN's with the quicker settings, over form A, which is the lowest with the final ones. These hops can be repeated without end, and each round advances the guest by 2.5 Å along [2 1 0] on average.", "forms": {"A": {"energy, eV": 0.0, "form": "The guest is on a site of Al, 0.07 Å from its centre. Empty site: Al (2.9 Å from the guest)."}}, "hops": [{"from": "A", "to": "A", "in which": "the guest moves 3.0 Å", "top, eV": 0.99}, {"from": "A", "to": "A", "in which": "an atom of Al moves 2.68 Å", "top, eV": 0.76}, {"from": "A", "to": "A", "in which": "an atom of Al moves 2.4 Å", "top, eV": 0.33}]}, "run_times": ["r²SCAN relaxation of the perfect supercell, in our DFT code (128 atoms): 65 s on 16 vCPUs (AMD EPYC).", "r²SCAN single points at the full cutoff, on the fine mesh with a search for lower electronic states, and on the coarse mesh, in our DFT code, 7 runs (127 to 128 atoms): 44 to 67 s each on one H100.", "single points in PBEsol, RPBE, optB86b-vdW, in our DFT code, 4 runs (127 to 128 atoms): 13 to 51 s each on one H100.", "relaxations of a reference crystal or molecule in each functional, in our DFT code, 10 runs (1 to 8 atoms): 5 to 66 s each on 8 vCPUs (AMD EPYC, AMD EPYC 9755).", "a search for forms and paths with the learned potential PET-OMat-S 1.0, which only proposes structures (127 atoms): 403 s on 8 vCPUs (AMD EPYC).", "a stretch of the search for the lowest path, which is many r²SCAN relaxations and elastic bands, in our DFT code (127 atoms): 78 s on one H100.", "a search for single sites' forms with the learned potential PET-OMat-S 1.0, which only proposes structures, 2 runs (127 to 128 atoms): 56 to 288 s each on 4 vCPUs (AMD EPYC).", "r²SCAN relaxations of one site, in our DFT code, 2 runs (127 to 128 atoms): 115 to 174 s each on 8 vCPUs (AMD EPYC, AMD EPYC 9755)."]}